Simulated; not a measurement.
{"formula": "La3Pd3Ge", "space_group": "Imm2", "property": "phonon-limited electrical resistivity", "method": {"name": "Harmonic phonons and their coupling to the electrons by linear response in r²SCAN, without spin–orbit coupling, and then the Boltzmann equation, whose result our own script scales to the converged plasma energy", "program": "dft", "known_error": "In our tests it gave 0.35 to 1.6 times the measured resistivities of 37 compounds, and typically 0.85 times."}, "notes": ["The mesh of phonons stands for a supercell 13 Å wide. The electrons' smearing of 0.4 eV, with which the phonons were calculated, can hide a weak charge-density wave. For the sums over the Fermi surface, the phonons and their coupling were interpolated onto a much denser mesh.", "The resistivity that is given without an axis is the inverse of the conductivity's mean over directions, the mean free path is a mean too, and the plasma energy a root mean square.", "In our tests on 20 superconductors, λ in r²SCAN was typically 1.5 times the value inferred from experiment."], "caution": "Some of these results are doubtful; see the notes after them.", "structure": {"cell": {"a": 4.19, "b": 4.349, "c": 19.058}, "sites": [["La", "2a", 0, 0, 0], ["La", "2a", 0, 0, 0.3626], ["La", "2b", 0, 0.5, 0.1797], ["Pd", "2a", 0, 0, 0.5383], ["Pd", "2a", 0, 0, 0.8368], ["Pd", "2b", 0, 0.5, 0.7479], ["Ge", "2b", 0, 0.5, 0.6175]], "relaxed_in": "r²SCAN", "starting_structure": "a calculated one from the Alexandria database"}, "values": {"resistivity_300K_microohm_cm": 73, "resistivity_by_axis_300K_microohm_cm": {"a": 61, "b": 60, "c": 130}, "resistivity_rise_300K_percent_per_K": 0.34, "resistivity_77K_microohm_cm": 16, "resistivity_of_8nm_wire_along_best_of_three_axes_300K_microohm_cm": 79, "current_weighted_mean_free_path_300K_nm": 4.0, "drude_lifetime_300K_fs": 8.8, "electronic_thermal_conductivity_by_wiedemann_franz_300K_W_per_m_K": 10, "plasma_energy_eV": 2.8, "plasma_energy_by_axis_eV": {"a": 3.0, "b": 3.1, "c": 2.2}, "root_mean_square_fermi_speed_1e6_m_per_s": 0.38, "states_of_both_spins_at_fermi_level_per_eV_per_atom": 0.5, "electron_phonon_coupling_lambda": 0.48, "transport_electron_phonon_coupling": 0.46, "phonon_energy_below_which_half_of_the_transport_coupling_lies_meV": 8.2, "phonon_energy_below_which_half_of_the_resistivity_at_77K_lies_meV": 7.7}, "ground_state": {"method": "r²SCAN", "program": "dft", "energy_above_hull_meV_per_atom": 37, "magnetic_order": "none"}, "notes_on_the_results": {"notes": ["The density of states is averaged over much less than 0.1 eV, and a mean over that range differs from it.", "In μΩ cm, the resistivity is 1207 times the transport coupling, λ_tr, over the square of the plasma energy in eV, times 0.99 for how fully 300 K excites the phonons, and times 1.01 for the rest: the current favours the states that scatter least, and the bands change within kT of the Fermi level. The rise with temperature and the value at 77 K are by Ziman's formula, which at 77 K lay 10 to 80% above the full Boltzmann equation in our tests.", "The wire is a square one along b, the best of three directions at right angles, whose walls scatter every electron diffusely. Wires in other directions may differ: in our two tests on cubic metals, they gave up to 7% more in NiAl, and about twice as much in ReO₃.", "The mean free path isn't scaled to the converged plasma energy, and its convergence with the mesh for the Fermi surface wasn't checked. With an eighth of the points on the mesh for the Fermi surface, the resistivity comes out within 1%, and the wire's differs by under 1%. The full mesh's density of states is within 3% of the converged one. The phonons' own mesh wasn't refined. The phonons were calculated directly at none of the wavevectors that would double the primitive cell, so an instability there could be missed."]}, "run_times": {"this_property": ["r²SCAN single point, 2 runs (7 atoms): 5 s (64 k-points) and 18 s (512 k-points) on 4 vCPUs (AMD EPYC).", "r²SCAN relaxation (7 atoms, 243 k-points, 2 steps): 5 s on 16 vCPUs (AMD EPYC).", "r²SCAN DFPT electron–phonon coupling with its ground state, Boltzmann resistivity and Eliashberg equations (7 atoms, 243 k-points, 9-point q-mesh, 4,608-point fine k- and q-mesh): 32 min on 60 vCPUs (Intel Xeon).", "Together these used 32 vCPU-hours."]}}